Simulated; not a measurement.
{"formula": "Y2(CN2)3", "space_group": "R-3c", "property": "point defect", "of": {"defect": "La on Y's site"}, "method": {"name": "DD-RSH-CAM supercell at one k-point, with the atoms held where r²SCAN left them after a search in PBEsol, and corrected for its size", "program": "VASP 6.6.1, with our DFT code for the band gap and the permittivities, and pydefect 0.10.1 for the correction"}, "notes": ["Charges from +2 to −2 were calculated, in a supercell of 66 atoms whose images lie 10.6 Å apart. There, at one mean-value k-point, away from Γ, VASP relaxed 15 defect structures with PBEsol, and then, with r²SCAN, the best at each charge that the defect held. A relaxation stops, often at its first step in the second functional, once it is predicted to gain under 4 meV more in the first or 8 meV in the second, and that gain is counted. One that runs out of steps may have up to 50 meV left. The size correction (after Kumagai and Oba) uses a static permittivity of 6.0 to 12.7 by axis.", "VASP then ran DD-RSH-CAM on four of the defect's structures and on the perfect cell, with the atoms held. Those are the states that were stable in r²SCAN or might become so, with any other spin that lay lowest in PBEsol but that neither of the two could hold, and the hybrid hasn't tested any other charge. The valence-band top is the perfect cell's highest level, moved by r²SCAN's step from its k-point to the true top, and the gap of 6.7 eV is DD-RSH-CAM's by our DFT code. DD-RSH-CAM's share of exact exchange falls from 100% at short range to 28% at long range, which is the inverse of the crystal's electronic permittivity, and is half way between at 0.4 Å.", "Where La has a partly filled d or f shell, its levels are less sure, since its structures and spins come from semilocal functionals, and a hybrid too can misplace such a shell.", "An electron that might trap itself beside it wasn't sought. This La has its usual valence at a charge of 0, so at −2 the last electrons may be trapped on the host's atoms beside it. Only the nearest neighbours are listed, so longer bonds may be left out.", "The remaining notes are on the crystal's structure and ground state.", "The gap in r²SCAN is typically 20 to 30% too narrow, by our tests."], "caution": "Some of these results are doubtful; see the notes after them.", "values": {"host_band_gap_eV": 6.74, "stable_charges": null, "transition_levels": [{"charges": "+1/0", "above_valence_band_eV": null, "below_conduction_band_eV": null}, {"charges": "0/-2", "above_valence_band_eV": 5.86, "below_conduction_band_eV": 0.88}]}, "structure": {"cell": {"a": 6.451, "c": 29.738}, "sites": [["Y", "12c", 0, 0, 0.1635], ["C", "18e", 0.2926, 0, 0.25], ["N", "36f", 0.0065, 0.4143, 0.9553]], "relaxed_in": "r²SCAN", "starting_structure": "a calculated one from the Materials Project"}, "ground_state": {"method": "r²SCAN", "program": "our DFT code", "energy_above_hull_meV_per_atom": 7, "magnetic_order": "none"}, "notes_on_the_results": {"notes": ["The study in r²SCAN has these doubts. A hole traps itself beside it by 0.53 eV, and in the perfect crystal by 0.54 eV, so the defect hardly binds it, and the energy and levels at a charge of +1 aren't counted. The hybrid ran only on its structures, so a level beside a charge of +1 isn't settled here either.", "As the Fermi level rises through the gap, the defect's charge seems to go from +1 to 0, then −2. (+1/0) isn't settled, and came out 0.87 eV above the valence-band top and 5.88 eV below the conduction-band bottom. (0/−2) lies 5.86 eV above the valence-band top and 0.88 eV below the conduction-band bottom. It takes more than one electron at once (negative U), and there the charge −1 lies 0.31 eV higher.", "Counting from the valence-band top, the study from r²SCAN's energies, in HSE06's gap of 5.2 eV, has (+1/0) at 0.53 eV; (0/−2) at 4.63 eV. That puts (+1/0) 4.70 eV and (0/−2) 0.60 eV below HSE06's conduction-band bottom. That study's energy at a charge of +1 isn't plain r²SCAN's, whose self-interaction tends to spread a carrier. The trapped hole's energy is taken from its orbital, as calculated in the same structure without that carrier. Not all of that study's levels are settled.", "At a charge of 0, it has 6 N at 2.46 to 2.54 Å, where Y had 6 N at 2.34 to 2.39 Å. At a charge of +1, with one unpaired electron and 77% of the atoms' spin on two N, it has 6 N at 2.42 to 2.70 Å, where Y had 6 N at 2.34 to 2.39 Å. At a charge of −2, it has 6 N at 2.39 to 2.67 Å and 1 C at 2.65 Å, where Y had 6 N at 2.34 to 2.39 Å, and lies 0.4 Å off the site.", "At a charge of −2, DD-RSH-CAM leaves a force of 1.0 eV/Å, net of any in the perfect cell, on an atom, so that state might gain up to some tenths of an eV by relaxing. With self-interaction taken out, the study in r²SCAN traps a hole 0.53 eV from the valence-band top, at a charge of +1. Methods can differ by half an eV or more on such a carrier, even on one structure.", "The remaining notes are on the crystal's structure and ground state.", "The crystal lies 7 meV per atom above another structure of this formula, one built by analogy with a form of Tm₂C₃N₆, in space group C2/m."], "on_the_method": {"known_error": "This sort of defect wasn't checked systematically, but donors' levels deeper than 0.1 eV were 0.4 eV from measured ones on average, and anion vacancies' 0.2 eV."}}, "run_times": {"this_property": ["Our DFT code, r²SCAN DFPT permittivity and Born charges with their ground state (22 atoms, 36 k-points, further k-points of its own for the field's response): 16 s on 16 vCPUs (AMD EPYC).", "Our DFT code, RPA@r²SCAN dielectric matrix at one q-point with its ground state (22 atoms, 4 k-points, 1,491 empty bands, 150 eV screening cutoff): 36 s on 16 vCPUs (AMD EPYC).", "Our DFT code, DD-RSH-CAM single point (22 atoms, 25 k-points): 44 s on 16 vCPUs (AMD EPYC).", "Our DFT code, DD-RSH-CAM's screened stand-in single point with band energies (22 atoms, 25 k-points, bands at 4 k-points): 71 s on 16 vCPUs (AMD EPYC).", "Our DFT code, r²SCAN single point (22 atoms, 36 k-points): 7 s on 4 vCPUs (AMD EPYC).", "Our DFT code, HSE06 single point with band energies (22 atoms, 25 k-points, bands at 4 k-points): 77 s on 16 vCPUs (AMD EPYC).", "Our DFT code, r²SCAN single point with band energies (22 atoms, 64 k-points, bands at 4 k-points): 10 s on 4 vCPUs (AMD EPYC).", "Our DFT code, r²SCAN DFPT Γ-point phonons, permittivity and Born charges with their ground state (22 atoms, 36 k-points, further k-points of its own for the field's response): 47 s on 16 vCPUs (Intel Xeon).", "pydefect, finite-size charge corrections, 21 runs: 2 to 4 s each on 4 vCPUs, summing to 51 s.", "Its runs, timed or not, include those on the perfect crystal, and the semilocal search for the defect's structures."]}}